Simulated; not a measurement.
{"material": "amorphous La₀.₈Ta₀.₂O₁.₇ on InGaAs₂", "family": "amorphous insulators on silicon, germanium and other cubic channels", "design": {"channel": "InGaAs2", "host": "La", "guest": "Ta", "share": 0.2, "nitrogen": 0}, "what": "one cell of amorphous La₀.₈Ta₀.₂O₁.₇", "formula": "La27Ta7O58", "method": "Quenched from the melt with the learned potential PET-MAD, which also gave the vibrations, and relaxed with its cell in r²SCAN (our DFT code). The gap with vibrations is from one snapshot, so its difference from the gap at rest is noisy. A gap is at Γ. It passes over one filled level for every 20 anions, and up to as many empty ones that are spread over fewer than ten atoms. The optical permittivity is from r²SCAN in VASP.", "check_against_measurements": {"summary": "This method failed its check, against internal photoemission from one group on 12 channels and photoemission from seven groups on silicon. Between channels, a change in the insulator's conduction edge over the channel's valence edge was 0.68 eV off (root mean square), where 0.5 was allowed and predicting no change gives 0.70. A change of insulator was 0.69 eV off for electrons, against 0.64, and 0.87 for holes, against 0.92. Without silica, both were about twice as far off as predicting no change. Against internal photoemission, the conduction edges of insulators other than silica lay 0.5 eV too low on silicon, on average, and 0.5 eV too high on germanium. Barriers for holes were 0.7 eV too high on average, and Al₂O₃'s and HfO₂'s on silicon 0.9 to 2.3 eV too high. Nine of the alloy channels weren't compared, SiGe among them. The channel's gap, which the barrier for electrons subtracts, is unchecked, as are the density, the permittivity and the bonds.", "properties": {}}, "caveats": ["By our own rule, a cell is partly crystallised if its cations' strongest Bragg peak is over half a perfect crystal's. Glassy ones have 0.15 to 0.4 of it, and some lie between.", "The hybrid's gaps of these glasses can miss those of real films by about 2 eV either way. Silica's is 9.9 eV against a measured 8.9 (Afanas'ev and Stesmans, 2000)."], "quench_ps": 14.1, "partly_crystallised": true, "density_g_cm3": 6.868, "optical_permittivity_zz": 4.486, "gap_ev": {"r2scan": 4.114, "hse06": 5.17, "dielectric_dependent_pbe0": 5.683, "dielectric_dependent_pbe0_with_vibrations": 5.408}, "cations": {"La": {"anions_around": 7.074, "median_bond_angstrom": 2.481}, "Ta": {"anions_around": 6.0, "median_bond_angstrom": 2.01}}, "largest_force_left_ev_angstrom": 0.062, "structure_from_learned_potential": {"lattice_angstrom": [[11.296, 0.0, 0.0], [0.0, 11.296, 0.0], [0.0, 0.0, 11.296]], "sites_fractional": [["La", 0.5986, 0.9365, 0.7673], ["O", 0.8651, 0.6124, 0.8574], ["O", 0.6493, 0.8073, 0.1803], ["La", 0.9753, 0.5266, 0.3521], ["Ta", 0.4017, 0.7182, 0.6079], ["O", 0.743, 0.9468, 0.6149], ["La", 0.7347, 0.9968, 0.2037], ["O", 0.4909, 0.8779, 0.5947], ["O", 0.1897, 0.9883, 0.4293], ["O", 0.342, 0.7413, 0.4308], ["O", 0.893, 0.68, 0.0874], ["La", 0.649, 0.5701, 0.8183], ["O", 0.2195, 0.0473, 0.0014], ["O", 0.0981, 0.6981, 0.7997], ["Ta", 0.5324, 0.4202, 0.0604], ["La", 0.2475, 0.4021, 0.5301], ["O", 0.9153, 0.2986, 0.8633], ["La", 0.4654, 0.2315, 0.3525], ["La", 0.145, 0.796, 0.4692], ["O", 0.5452, 0.6649, 0.5237], ["O", 0.8961, 0.4433, 0.1797], ["La", 0.489, 0.2814, 0.7016], ["O", 0.2943, 0.3619, 0.7286], ["O", 0.9806, 0.9458, 0.5464], ["O", 0.1416, 0.4073, 0.3476], ["O", 0.6119, 0.4244, 0.2286], ["O", 0.4782, 0.4425, 0.8979], ["La", 0.8824, 0.3498, 0.6546], ["La", 0.6498, 0.4918, 0.4957], ["Ta", 0.7252, 0.0768, 0.4911], ["La", 0.2733, 0.0024, 0.2346], ["O", 0.8573, 0.1198, 0.3842], ["O", 0.9005, 0.8147, 0.7224], ["O", 0.0632, 0.8462, 0.0139], ["La", 0.0191, 0.0614, 0.0516], ["O", 0.3559, 0.1871, 0.1766], ["O", 0.0992, 0.1456, 0.2221], ["La", 0.3081, 0.6526, 0.1627], ["La", 0.3454, 0.0282, 0.5682], ["La", 0.2214, 0.8633, 0.8702], ["O", 0.7544, 0.6241, 0.3727], ["O", 0.1731, 0.8162, 0.2382], ["O", 0.4703, 0.3828, 0.5089], ["La", 0.9657, 0.4767, 0.9869], ["O", 0.4329, 0.0118, 0.3672], ["O", 0.7043, 0.9293, 0.4026], ["O", 0.1535, 0.3796, 0.9678], ["O", 0.9668, 0.7469, 0.3306], ["O", 0.5959, 0.9858, 0.046], ["La", 0.4227, 0.1054, 0.9757], ["La", 0.7409, 0.2067, 0.919], ["O", 0.845, 0.1393, 0.6196], ["O", 0.8076, 0.0056, 0.8445], ["O", 0.3314, 0.1174, 0.7667], ["O", 0.6551, 0.7791, 0.9138], ["O", 0.2953, 0.2088, 0.4691], ["O", 0.6701, 0.3876, 0.7053], ["La", 0.7188, 0.6087, 0.1734], ["Ta", 0.5347, 0.8192, 0.0426], ["La", 0.8633, 0.8118, 0.9313], ["La", 0.7866, 0.2903, 0.2565], ["O", 0.2783, 0.6902, 0.9756], ["O", 0.5739, 0.1317, 0.8255], ["O", 0.4339, 0.8924, 0.9185], ["O", 0.0076, 0.6527, 0.5485], ["O", 0.5239, 0.6421, 0.0695], ["O", 0.0961, 0.6065, 0.1638], ["O", 0.5642, 0.26, 0.0481], ["O", 0.0777, 0.2666, 0.6062], ["O", 0.9162, 0.9155, 0.1594], ["O", 0.2711, 0.836, 0.6491], ["La", 0.1523, 0.2315, 0.7993], ["La", 0.8211, 0.7709, 0.5035], ["La", 0.2048, 0.3255, 0.1654], ["Ta", 0.0243, 0.7664, 0.1702], ["O", 0.83, 0.157, 0.097], ["O", 0.3796, 0.447, 0.1343], ["O", 0.6933, 0.468, 0.0008], ["O", 0.4613, 0.6704, 0.7584], ["O", 0.0437, 0.0302, 0.7878], ["O", 0.0323, 0.4799, 0.7342], ["La", 0.519, 0.8279, 0.3684], ["La", 0.285, 0.5425, 0.8334], ["O", 0.5832, 0.1357, 0.5605], ["La", 0.0564, 0.1412, 0.4391], ["O", 0.8394, 0.3845, 0.4426], ["Ta", 0.971, 0.6322, 0.7159], ["Ta", 0.9106, 0.9902, 0.6942], ["O", 0.6493, 0.1515, 0.3393], ["O", 0.413, 0.8413, 0.1644], ["O", 0.286, 0.5932, 0.6191], ["O", 0.799, 0.5927, 0.6365]]}, "structure_after_r2scan": {"lattice_angstrom": [[11.62, 0.443, 0.053], [0.443, 11.177, 0.031], [0.053, 0.031, 11.085]], "sites_fractional": [["La", 0.5892, 0.953, 0.7525], ["O", 0.8699, 0.6066, 0.8488], ["O", 0.6447, 0.8062, 0.1776], ["La", 0.9725, 0.5261, 0.349], ["Ta", 0.3955, 0.7146, 0.6033], ["O", 0.7515, 0.9399, 0.6184], ["La", 0.7241, 0.9992, 0.1973], ["O", 0.4805, 0.8772, 0.597], ["O", 0.1833, 0.0114, 0.425], ["O", 0.3401, 0.7506, 0.4221], ["O", 0.9083, 0.67, 0.0885], ["La", 0.6362, 0.5696, 0.8298], ["O", 0.209, 0.0553, 0.9899], ["O", 0.1089, 0.6746, 0.8019], ["Ta", 0.5305, 0.43, 0.0769], ["La", 0.207, 0.405, 0.5561], ["O", 0.9219, 0.2831, 0.8703], ["La", 0.4623, 0.2439, 0.344], ["La", 0.1409, 0.81, 0.464], ["O", 0.5411, 0.6646, 0.5166], ["O", 0.9051, 0.4313, 0.1794], ["La", 0.4867, 0.2885, 0.6792], ["O", 0.2924, 0.3562, 0.7442], ["O", 0.9793, 0.9432, 0.541], ["O", 0.1233, 0.3763, 0.367], ["O", 0.618, 0.4466, 0.2351], ["O", 0.4804, 0.444, 0.9102], ["La", 0.8841, 0.3484, 0.6598], ["La", 0.6666, 0.4981, 0.4916], ["Ta", 0.7233, 0.0722, 0.4907], ["La", 0.2653, 0.0098, 0.2279], ["O", 0.8472, 0.1072, 0.3723], ["O", 0.9183, 0.8097, 0.7231], ["O", 0.0576, 0.8441, 0.0058], ["La", 0.003, 0.0651, 0.0406], ["O", 0.341, 0.1917, 0.1699], ["O", 0.0849, 0.1546, 0.2099], ["La", 0.3126, 0.6608, 0.1783], ["La", 0.3339, 0.0368, 0.5645], ["La", 0.2209, 0.8657, 0.8701], ["O", 0.7683, 0.625, 0.3624], ["O", 0.1641, 0.8288, 0.2311], ["O", 0.5303, 0.3699, 0.493], ["La", 0.961, 0.4621, 0.9784], ["O", 0.4249, 0.0248, 0.3636], ["O", 0.7007, 0.9264, 0.4018], ["O", 0.1506, 0.3756, 0.9701], ["O", 0.9694, 0.7575, 0.3304], ["O", 0.5782, 0.9879, 0.0474], ["La", 0.4183, 0.1153, 0.9732], ["La", 0.7262, 0.2299, 0.915], ["O", 0.8398, 0.1377, 0.6147], ["O", 0.8149, 0.0084, 0.847], ["O", 0.3367, 0.1035, 0.7664], ["O", 0.6531, 0.7789, 0.9096], ["O", 0.3384, 0.2428, 0.5108], ["O", 0.6795, 0.3887, 0.7186], ["La", 0.7264, 0.61, 0.1631], ["Ta", 0.5297, 0.8221, 0.0387], ["La", 0.8565, 0.8079, 0.9306], ["La", 0.7812, 0.2928, 0.2545], ["O", 0.2827, 0.6936, 0.9855], ["O", 0.5684, 0.1487, 0.8299], ["O", 0.4299, 0.8956, 0.9161], ["O", 0.0331, 0.6452, 0.5449], ["O", 0.5303, 0.6368, 0.0645], ["O", 0.1114, 0.6036, 0.1857], ["O", 0.5639, 0.2647, 0.0767], ["O", 0.0809, 0.2455, 0.6117], ["O", 0.9015, 0.9104, 0.1443], ["O", 0.2646, 0.8334, 0.6472], ["La", 0.1565, 0.2201, 0.8101], ["La", 0.8337, 0.7718, 0.4999], ["La", 0.1917, 0.3349, 0.1706], ["Ta", 0.0259, 0.766, 0.1661], ["O", 0.8156, 0.1587, 0.0934], ["O", 0.3825, 0.447, 0.1579], ["O", 0.6986, 0.4502, 0.9998], ["O", 0.4536, 0.6642, 0.7581], ["O", 0.0455, 0.024, 0.7844], ["O", 0.0404, 0.4627, 0.7252], ["La", 0.5184, 0.8348, 0.3703], ["La", 0.2888, 0.5414, 0.8421], ["O", 0.583, 0.1145, 0.5754], ["La", 0.0289, 0.1552, 0.428], ["O", 0.8598, 0.3678, 0.4404], ["Ta", 0.9842, 0.6263, 0.7126], ["Ta", 0.9138, 0.9892, 0.6972], ["O", 0.6442, 0.157, 0.3451], ["O", 0.4118, 0.842, 0.1668], ["O", 0.2995, 0.5827, 0.6107], ["O", 0.8266, 0.5877, 0.6189]]}, "run_times": ["r²SCAN and HSE06 on the channel's crystal in our DFT code (8 atoms): 279 s on 16 vCPUs (AMD EPYC).", "melt, quench and vibrations of the glass with PET-MAD, 6 runs (92 atoms): 777 to 932 s each on 4 vCPUs (Intel Xeon).", "r²SCAN relaxation of the glass in our DFT code, 6 runs (92 atoms): 192 to 1,017 s each on 16 vCPUs (AMD EPYC, Intel Xeon).", "levels of the glass in our DFT code, once with HSE06 and twice with dielectric-dependent PBE0, 6 runs (92 atoms): 218 to 322 s each on 16 vCPUs (AMD EPYC).", "melt and quench of the insulator on the channel with PET-MAD, 10 runs (224 atoms): 436 to 1,439 s each on 16 vCPUs (AMD EPYC, Intel Xeon).", "r²SCAN relaxation of the stack in our DFT code, 10 runs (224 atoms): 288 to 660 s each on 16 vCPUs (AMD EPYC, Intel Xeon)."]}